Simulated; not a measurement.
{"formula": "IrPtSi2", "space_group": "Pmc2_1", "property": "plasma frequency and Fermi velocity", "method": {"name": "r²SCAN", "program": "The DFT code and BoltzTraP2 26.3.1", "known_error": "In our tests on 28 metals, its plasma frequencies missed the measured ones by 13% in the median and were mostly too high, most of all in the magnets Fe and FeSn, at 1.7 and 2.6 times the measured."}, "notes": ["BoltzTraP2 interpolated the bands from 295 irreducible k-points. The sums over the Fermi surface are at 300 K, without spin–orbit coupling. The plasma frequency is Drude's, unscreened. All electrons are taken to have one mean free path λ, which isn't calculated. Correlations that make electrons heavier are left out."], "structure": {"cell": {"a": 3.545, "b": 6.048, "c": 5.46}, "sites": [["Ir", "2a", 0, 0.0491, 0], ["Pt", "2b", 0.5, 0.4491, 0.011], ["Si", "2a", 0, 0.32, 0.6787], ["Si", "2b", 0.5, 0.1606, 0.321]], "relaxed_in": "r²SCAN", "starting_structure": "a calculated one from the Open Quantum Materials Database"}, "values": {"plasma_frequency_eV": 4.01, "rms_fermi_velocity_1e5_m_per_s": 8.41, "resistivity_times_mean_free_path_1e-16_ohm_m2": 26.1, "lowest_plasma_frequency_eV": 2.93, "highest_plasma_frequency_eV": 5.52, "resistivity_times_mean_free_path_along_best_axis_1e-16_ohm_m2": 14.0, "resistivity_times_mean_free_path_along_worst_axis_1e-16_ohm_m2": 46.4}, "ground_state": {"method": "r²SCAN", "program": "dft", "energy_above_hull_meV_per_atom": 0, "magnetic_order": "none"}, "notes_on_the_results": {"notes": ["The plasma frequency is 5.52 eV along a, 3.03 along b and 2.93 along c, with a root mean square of 4.01. On their own k-mesh, these sums have 0.13 states per eV and atom at the Fermi level.", "The resistivity times λ is 14.0 × 10⁻¹⁶ Ω m² along a, 45.6 along b and 46.4 along c, with a harmonic mean of 26.1."]}, "run_times": {"this_property": ["r²SCAN single point with band energies (8 atoms, 400 k-points, bands at 120 k-points): 21 s on 4 vCPUs (AMD EPYC).", "r²SCAN single point with band energies, 2 runs (8 atoms, 400 k-points): 11 s (bands at 295 k-points) and 16 s (bands at 320 k-points) on 16 vCPUs (AMD EPYC).", "BoltzTraP2, band interpolation and Boltzmann transport, 2 runs (8 atoms, 2 bands): 6 s (120 irreducible k-points) and 6 s (295 irreducible k-points) on 4 vCPUs (AMD EPYC).", "Together these used 9.4 vCPU-minutes."]}}